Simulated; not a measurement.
{"formula": "AlCrSe3", "space_group": "P2_1/m", "property": "magnetic ordering temperature, exchange couplings and magnons", "method": {"name": "r²SCAN+rVV10 fit to collinear orders' energies, with a classical Monte Carlo", "program": "The DFT code and UppASD 6.0.2", "known_error": "On insulators in our tests, it came within a quarter of the measured ordering temperature for 8 of 17, and was mostly too high."}, "notes": ["The couplings are from the energies of collinear orders, with the relaxed crystal held. 15 runs were made, in cells of up to 20 atoms. The k-meshes have 18 to 36 points.", "The Curie–Weiss temperature is much rougher than an ordering temperature, and can have the wrong sign where couplings compete.", "A coupling's neighbours are the number of such pairs that an atom of its first site has, on average.", "With the same couplings, quantum spins S would have mean-field and Curie–Weiss temperatures (S + 1)/S times as large as these classical ones.", "For Cr, Mn, Fe and Ni, r²SCAN's couplings are about 1.2 to 2.2 times too strong (judging by Alaei et al., arXiv:2504.15764). Classical spins order too low, which partly hides that in the temperature.", "The remaining notes are on the crystal's structure and ground state.", "Without a U, the gap in r²SCAN+rVV10 of a compound with moments on an open d shell can be several times too narrow.", "r²SCAN+rVV10 can choose the wrong magnetic order, or give one to a crystal that really has none."], "caution": "Some of these results are doubtful; see the notes after them.", "values": {"neel_temperature_K": 69, "mean_field_temperature_K": 164, "curie_weiss_temperature_K": 128, "model_keeps_the_order": true, "magnon_bandwidth_meV": 47, "fastest_magnon_speed_km_per_s": 4.6, "mean_spins_with_what_they_induce_μB": {"Cr": 3.0}, "chief_couplings": [{"pair": "Cr–Cr", "distance_Å": 3.73, "neighbours": 2, "spins": "parallel", "J_meV": 13.8}, {"pair": "Cr–Cr", "distance_Å": 3.78, "neighbours": 2, "spins": "parallel", "J_meV": 5.1}, {"pair": "Cr–Cr", "distance_Å": 6.25, "neighbours": 2, "spins": "opposed", "J_meV": -0.7}, {"pair": "Cr–Cr", "distance_Å": 7.28, "neighbours": 4, "spins": "opposed", "J_meV": -0.6}, {"pair": "Cr–Cr", "distance_Å": 7.28, "neighbours": 2, "spins": "opposed", "J_meV": -0.48}]}, "structure": {"cell": {"a": 6.253, "b": 3.726, "c": 10.147, "beta": 96.9}, "sites": [["Al", "2e", 0.0144, 0.25, 0.2468], ["Cr", "2e", 0.5336, 0.25, 0.6635], ["Se", "2e", 0.2659, 0.25, 0.4488], ["Se", "2e", 0.6383, 0.25, 0.2179], ["Se", "2e", 0.8356, 0.25, 0.8573]], "relaxed_in": "r²SCAN+rVV10", "starting_structure": "a calculated one from the Alexandria database"}, "ground_state": {"method": "r²SCAN+rVV10", "program": "dft", "energy_above_hull_meV_per_atom": 60, "magnetic_order": "antiferromagnetic"}, "notes_on_the_results": {"notes": ["They are fitted to E = −Σ J e·e over pairs of unit vectors, so a positive J favours parallel spins. There are 6 couplings, out to 7.3 Å, which take in those of longer bonds. Of the couplings, 1 is too small to tell from none, and taken as none. The fit has no separate term for one bond within that reach, at 6.49 Å, so its coupling is either missing or taken in by others. The model lacks a coupling between spins two steps apart along a row of neighbours, at 7.5 Å, which no order in a merely doubled cell can show. The fit misses the energies by 0.60 meV per spin, where those energies span 36 meV per spin. So large a misfit could hide weak couplings that matter, so the results are rough.", "All of one atom's couplings add up to: Cr +42.3 meV. In such a sum each counts as positive where it favours this order. In the model, parallel spins lie 4.6 meV per spin above this order, with the structure held.", "In the model this order is stable against every small turn, so no spiral, canting or other order lies lower. But the coupling that the model lacks, two steps along a row, can turn such an order into a spiral, and usually lowers the ordering temperature. So a spiral isn't ruled out for the crystal.", "In one direction its order has next to no stiffness, since its layers or chains are hardly coupled or since couplings cancel, and a lone layer or chain of such spins never quite orders. So the Monte Carlo's figure is only an estimate: the temperature at which the order spreads across the finite sample that was simulated, or across one of its layers. Whether and where the real crystal orders would depend on its anisotropy and on quantum fluctuations, which are left out.", "The magnons are from linear spin-wave theory without anisotropy. The long waves' speed in the slowest direction couldn't be settled.", "The remaining notes are on the crystal's structure and ground state.", "The crystal lies 60 meV per atom above another structure of this formula, one built by analogy with a form of GaCrSe₃, in space group Pnma."]}, "run_times": {"this_property": ["r²SCAN+rVV10 single point, 13 runs (20 atoms, spin-polarised): from 5 s (18 k-points) to 12 s (24 k-points) on 16 vCPUs, summing to 1.7 min.", "r²SCAN+rVV10 single point, 2 runs (10 atoms, 36 k-points, spin-polarised): 24 to 31 s each on 4 vCPUs (Intel Xeon).", "UppASD, classical Heisenberg Monte Carlo temperature scan with the model's ground state and spin waves (4 spins and 24 couplings per cell, supercells of some thousands of spins): 53 s on 16 vCPUs (AMD EPYC).", "Together these used 45 vCPU-minutes."]}}